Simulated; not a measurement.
{"formula": "Rb2SnBr6", "space_group": "Fm-3m", "property": "the gap in a hybrid made for molecules, with unscreened exchange at long range", "method": {"name": "a long-range corrected hybrid, starting from the crystal as relaxed in r²SCAN+rVV10", "program": "dft", "settings": {"hybrid": "CAM-B3LYP"}, "run_in": "CAM-B3LYP", "as_run": ["The DFT code calculated the crystal as relaxed in r²SCAN+rVV10, with no atom moved, in CAM-B3LYP, which has 19% exact exchange at short range and 65% at long range, with parameters fitted to molecules."], "in_general": "CAM-B3LYP (Yanai et al., 2004) and LC-ωPBE (Vydrov and Scuseria, 2006) lack a crystal's screening. Spin–orbit coupling and zero-point motion are left out. Allowing for those, in our tests CAM-B3LYP's gaps were 1 to 3 eV too wide in semiconductors and main-group oxides, and LC-ωPBE's 4 to 5, reaching 5 and 7 with partly filled d shells. CAM-B3LYP was within about 1 eV in alkali halides and alkaline-earth fluorides. The DFT code gives the levels and the moments. Our own scripts find the band edges, taking levels between the k-mesh's points from a like hybrid of shorter range."}, "notes": ["The DFT code calculated the crystal as relaxed in r²SCAN+rVV10, with no atom moved, in CAM-B3LYP, which has 19% exact exchange at short range and 65% at long range, with parameters fitted to molecules."], "values": {"band_gap_by_CAM-B3LYP_in_eV": 4.9}, "structure": {"cell": {"a": 10.588}, "sites": [["Rb", "8c", 0.25, 0.25, 0.25], ["Sn", "4a", 0, 0, 0], ["Br", "24e", 0.2468, 0, 0]], "relaxed_in": "r²SCAN+rVV10", "starting_structure": "a calculated one from the Materials Project"}, "notes_on_the_results": {"notes": ["Band gap (CAM-B3LYP): 4.90 eV, direct, at Γ. r²SCAN+rVV10's own gap is 1.55 eV, and direct."]}, "run_times": {"this_calculation": ["CAM-B3LYP single point (9 atoms, 3×3×3 k-mesh): 11 s on 16 vCPUs (AMD EPYC).", "The DFT code, double-range-separated hybrid single point with band energies (9 atoms, 3×3×3 k-mesh, bands at 3 k-points): 28 s on 16 vCPUs (Intel Xeon).", "Together these used 10 vCPU-minutes."]}}